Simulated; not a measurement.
{"formula": "Ca2ZrMoO6", "space_group": "P2_1/c", "property": "electric field gradients and quadrupole couplings", "method": {"name": "r²SCAN+U (U = 2.7 eV on Mo)", "program": "dft", "known_error": "In our tests on 74 crystals, none a known magnet or with a U, 83 quadrupole couplings lay typically 10% from the measured ones, but small ones can be far off, and in four salts with nearly degenerate d orbitals Fe's Mössbauer splittings were mostly 1.6 to 3 times too large."}, "notes": ["The gradients are for atoms at rest. Vzz is the tensor's principal value of largest size. A coupling is the size of eQVzz/h, for the isotope's tabulated quadrupole moment Q (Stone, IAEA, INDC(NDS)-0833, 2021). A site's number counts its element's sites in the structure's order.", "The remaining notes are on the crystal's structure and ground state.", "The gap in r²SCAN+U may be too narrow, but a U on Mo or W can also open a gap in a crystal that is really a metal.", "r²SCAN+U can choose the wrong magnetic order, or give one to a crystal that really has none."], "caution": "Some of these results are doubtful; see the notes after them.", "structure": {"cell": {"a": 5.543, "b": 5.713, "c": 9.645, "beta": 125.28}, "sites": [["Ca", "4e", 0.2656, 0.0519, 0.7492], ["Zr", "2a", 0, 0, 0], ["Mo", "2d", 0.5, 0, 0.5], ["O", "4e", 0.1532, 0.0353, 0.2554], ["O", "4e", 0.2559, 0.7053, 0.0567], ["O", "4e", 0.3588, 0.2095, 0.0538]], "relaxed_in": "r²SCAN+U (U = 2.7 eV on Mo)", "starting_structure": "a calculated one from the Alexandria database"}, "values": {"sites": {"Ca": {"Vzz_1e21_V_per_m2": -2.24, "asymmetry": 0.3, "isotope": "43Ca", "quadrupole_coupling_size_MHz": 2.21, "highest_NQR_line_MHz": 0.468}, "Zr": {"Vzz_1e21_V_per_m2": -5.67, "asymmetry": 0.53, "isotope": "91Zr", "quadrupole_coupling_size_MHz": 24.1, "highest_NQR_line_MHz": 6.89}, "Mo": {"Vzz_1e21_V_per_m2": -12.7, "asymmetry": 0.18, "isotope": "95Mo", "quadrupole_coupling_size_MHz": 6.77, "highest_NQR_line_MHz": 2.02}, "O1": {"Vzz_1e21_V_per_m2": 2.27, "asymmetry": 0.81, "Vzz_axis": "towards a neighbouring Mo", "isotope": "17O", "quadrupole_coupling_size_MHz": 1.41, "highest_NQR_line_MHz": 0.384}, "O2": {"Vzz_1e21_V_per_m2": 2.77, "asymmetry": 0.91, "Vzz_axis": "towards a neighbouring Mo", "isotope": "17O", "quadrupole_coupling_size_MHz": 1.71, "highest_NQR_line_MHz": 0.459}, "O3": {"Vzz_1e21_V_per_m2": -2.5, "asymmetry": 0.88, "isotope": "17O", "quadrupole_coupling_size_MHz": 1.55, "highest_NQR_line_MHz": 0.417}}}, "ground_state": {"method": "r²SCAN+U", "program": "dft", "energy_above_hull_meV_per_atom": 8, "magnetic_order": "antiferromagnetic"}, "notes_on_the_results": {"notes": ["By Löwdin's projections, O1's p orbital along the axis of Vzz holds 1.62 electrons, and the two across it 1.70 each on average; O2's p orbital along the axis of Vzz holds 1.62 electrons, and the two across it 1.71 each on average; O3's p orbital along the axis of Vzz holds 1.72 electrons, and the two across it 1.65 each on average. These counts move charge from anions to cations, so they compare only between sites with like neighbours, and to about 0.03 electron. In our tests an imbalance of under 0.2 electron followed the gradient poorly.", "The gradients are those of the magnetic state, whose order, uneven filling of the orbitals or slight distortion can give a site a gradient or an asymmetry that the structure's symmetry forbids. Where it makes a site's atoms differ, the largest is given. Vzz runs from ±2.38 to 2.50 at O3. An NQR line leaves out the hyperfine field of that order, which would split it.", "Where the asymmetry is near 1, Vzz's sign and axis say little.", "The remaining notes are on the crystal's structure and ground state.", "The electrons with a U may settle in several states, and this is the lowest that a search found in this cell."]}, "run_times": {"this_property": ["r²SCAN+U single point with electric field gradients (40 atoms, 96 k-points, spin-polarised): 2.5 min on 16 vCPUs (AMD EPYC).", "r²SCAN+U single point (40 atoms, 96 k-points, spin-polarised): 3.0 min on 16 vCPUs (AMD EPYC).", "Together these used 88 vCPU-minutes."]}}